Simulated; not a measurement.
{"material": "amorphous SiO₂/largely crystalline HfO₂ with an oxide layer of 75% Mg and 25% Ga", "family": "dipole layers between amorphous silica and largely crystalline hafnia", "design": {"dopant": "Ga", "codopant": "Mg", "share": 75}, "added_cations_1e14_per_cm2": {"Ga": 1.81, "Mg": 5.44}, "method": "Learned potentials made this structure. NEP89 quenched the two films, and PET-MAD relaxed them, and then, with every mass set to 25 u, melted the middle of the stack at 5000 K, held it at 3200 K for 4.5 ps, cooled it to 1400 K in 9 ps and then to 100 K, and relaxed it. r²SCAN at 500 eV (PAW, Γ point, dipole correction) then relaxed it for up to 12 steps, towards 0.12 eV/Å. Atoms tagged 0 stayed where the potentials put them, and those tagged 2 moved as one body. The undoped stacks' and crystalline oxides' values were calculated beforehand in the DFT code, with the same PAW files. A threshold shift is the vacuum step of a blank, which is the same stack with a layer of HfO₂, less this stack's.", "check_against_measurements": "This method missed its check: for six elements, differences between mean shifts were 0.32 V off, where 0.25 was allowed and predicting no change gives 0.44. That supports a large change's direction, and not its size. The other quantities are unchecked. No measured shift was compared for Ga.", "limits": "There is no silicon channel, gate metal or fixed charge, and the layer was put at the interface by hand. The potentials have no explicit long-range electrostatics. PET-MAD's energies favour large dipoles more than r²SCAN's do, so it probably exaggerates differences between layers. The slab's free faces can set its gap. The melt's height is fixed by an assumed volume for each oxide, which the added thickness mostly repeats.", "note": "This is one small glass. Its step scatters from glass to glass by 0.6 to 1.2 V, depending on the layer, so only the mean of many is a prediction. A state's shares are as the DFT code divides it among the atoms, and another division would give other shares.", "zero_of_the_shifts": "The blank only adds HfO₂ to HfO₂, which should shift nothing, yet its vacuum step lies 0.26 ± 0.05 V from that of the stack with no layer, for an unknown cause. So the zero of these shifts is unsure by about that much, and those from the blank were mostly more negative than the measured ones. This layer's mean shift is negative from the blank and positive from the stack with no layer, so the calculation doesn't show which way it moves a threshold.", "threshold_shift_of_all_cells_V": {"mean": -0.257, "standard_error": 0.077, "cells": 128, "mean_from_the_stack_with_no_layer": 0.007}, "r2SCAN": {"vacuum_step_hafnia_less_silica_eV": -1.641, "slab_gap_eV": 4.101, "highest_filled_state_shares": {"O": 0.95, "Si": 0.04, "Hf": 0.0, "Mg": 0.01, "Ga": 0.0}, "lowest_empty_state_shares": {"O": 0.4, "Si": 0.0, "Hf": 0.6, "Mg": 0.0, "Ga": 0.0}, "threshold_shift_V": 0.252, "largest_force_left_eV_per_angstrom": 0.064, "dopants": {"Ga": {"effective_coordination_number": 3.51, "oxygen_bond_angstrom": 1.831, "share_of_its_oxygens_on_Si": 0.12, "share_of_its_oxygens_on_Hf": 0.88}, "Mg": {"effective_coordination_number": 4.01, "oxygen_bond_angstrom": 2.03, "share_of_its_oxygens_on_Si": 0.58, "share_of_its_oxygens_on_Hf": 0.47}}, "Si_O_Si_bridges": 42, "oxygens_on_one_Si": 12, "O_O_bonds": 0}, "structure_from_the_learned_potentials": {"cell_angstrom": [10.5, 10.5, 28.0], "elements": "O O O Si O O Si Si O O O O O O Si O O Si Si O O O Si O O Si Si Si Si O O O Si Si O O O O O O O O O Si O Si O O O O O O Si Si Si O Si O Si O Si O O Si O Si Si O O O O O O O Hf O O O Hf O O O Hf O O O O Hf Hf Hf O Hf Hf Hf O Hf Hf O Hf O Hf Hf O O O Hf Hf O O O O O Hf O O O Hf O O O Hf Hf O Hf O Hf Hf O O O O O O O O O Hf O O O O O O O O O Mg Mg Ga Mg O O O Mg Ga Mg Mg O O O O", "tags": "00101011101100111000011000001111010101111000110011001100011111110000110021212221121112122211212111211121221221111212221222212111111222112222121211111111111111111", "positions_angstrom": [[1.993, 1.491, 8.867], [4.124, 2.274, 7.47], [7.081, 1.088, 18.294], [9.264, 4.665, 5.946], [8.784, 9.004, 10.038], [5.684, 2.677, 5.439], [4.552, 10.082, 9.558], [3.803, 4.053, 11.134], [8.114, 0.867, 10.279], [8.797, 4.752, 7.501], [6.561, 6.98, 10.488], [10.412, 4.864, 11.923], [2.145, 7.383, 7.93], [10.11, 0.345, 8.623], [6.541, 5.398, 10.694], [0.742, 8.289, 10.084], [3.529, 3.66, 9.605], [0.971, 0.713, 7.86], [4.201, 2.12, 5.864], [4.209, 0.537, 5.502], [8.827, 8.846, 5.956], [4.125, 2.719, 11.966], [8.68, 10.35, 9.188], [0.707, 1.694, 6.577], [6.186, 9.282, 5.935], [2.077, 8.446, 6.698], [9.853, 7.606, 6.265], [4.667, 9.713, 6.323], [5.249, 1.673, 11.452], [7.077, 8.536, 12.655], [9.284, 5.979, 13.914], [6.742, 4.738, 9.221], [0.854, 7.152, 8.895], [8.232, 2.29, 11.004], [7.365, 2.613, 7.57], [5.078, 5.024, 11.244], [4.688, 10.034, 7.912], [3.278, 9.498, 10.295], [1.506, 6.931, 12.367], [1.094, 5.825, 9.792], [5.157, 0.542, 12.593], [10.065, 7.369, 7.892], [2.804, 2.816, 5.291], [7.881, 3.848, 8.487], [4.879, 1.156, 9.977], [1.387, 9.601, 14.966], [1.689, 9.894, 7.302], [1.978, 3.761, 7.568], [9.073, 2.299, 12.364], [7.711, 5.068, 11.826], [3.549, 8.567, 6.022], [7.71, 10.076, 7.959], [5.865, 8.062, 13.714], [9.111, 5.764, 12.325], [2.926, 2.761, 8.437], [8.186, 3.61, 5.273], [1.425, 3.113, 6.183], [5.876, 9.37, 10.23], [9.929, 8.56, 11.068], [9.319, 7.158, 11.564], [6.093, 8.256, 11.337], [0.634, 8.143, 15.1], [6.664, 2.509, 11.546], [1.253, 5.633, 11.414], [9.304, 6.249, 5.529], [7.235, 2.443, 5.947], [7.643, 9.903, 6.348], [7.726, 0.898, 5.657], [8.695, 3.279, 9.788], [2.474, 4.65, 11.77], [0.268, 4.088, 5.612], [0.856, 7.983, 5.714], [8.317, 4.775, 22.675], [9.549, 8.139, 18.992], [1.773, 3.022, 22.299], [1.28, 4.18, 18.515], [8.315, 1.276, 22.67], [0.301, 10.024, 20.913], [9.688, 8.273, 21.2], [4.199, 1.377, 19.077], [6.251, 6.918, 14.74], [0.299, 3.025, 20.911], [5.624, 8.24, 17.385], [4.592, 10.109, 17.258], [9.103, 4.772, 18.924], [3.024, 10.03, 20.715], [4.288, 8.257, 19.028], [1.774, 10.023, 22.301], [1.774, 6.522, 22.294], [7.024, 6.523, 22.302], [6.85, 6.328, 17.174], [2.825, 3.04, 18.666], [4.44, 8.275, 21.197], [2.918, 10.109, 18.434], [3.068, 8.275, 22.667], [8.321, 9.964, 18.51], [8.221, 6.623, 18.59], [6.985, 8.296, 18.879], [7.02, 3.023, 22.299], [1.987, 9.602, 16.524], [8.307, 2.842, 18.509], [0.167, 4.772, 17.05], [0.625, 1.274, 22.727], [9.459, 6.505, 16.846], [3.068, 4.773, 22.665], [9.687, 1.273, 21.199], [4.093, 0.49, 14.22], [5.876, 8.277, 22.727], [5.55, 3.022, 20.909], [5.464, 9.344, 14.667], [9.431, 1.238, 19.114], [4.223, 4.76, 14.798], [5.387, 1.677, 17.413], [3.026, 6.525, 20.711], [4.356, 6.646, 17.016], [5.552, 6.525, 20.913], [4.435, 1.273, 21.199], [0.627, 4.776, 22.725], [9.835, 9.932, 17.217], [8.275, 10.024, 20.716], [7.023, 10.024, 22.299], [9.686, 4.774, 21.2], [8.318, 8.273, 22.673], [5.546, 4.868, 16.231], [0.627, 8.271, 22.726], [3.055, 6.596, 18.564], [0.43, 8.196, 17.281], [6.481, 3.444, 17.662], [1.822, 1.311, 18.067], [1.779, 8.445, 18.771], [7.115, 4.296, 15.124], [8.274, 6.524, 20.717], [0.302, 6.523, 20.905], [5.876, 4.773, 22.724], [9.65, 2.944, 16.979], [5.603, 1.32, 15.443], [4.439, 4.773, 21.195], [5.874, 1.273, 22.726], [3.021, 3.019, 20.712], [3.066, 1.275, 22.675], [3.959, 4.813, 19.104], [8.272, 3.027, 20.715], [1.488, 6.41, 17.317], [5.554, 10.024, 20.906], [8.112, 0.933, 14.346], [4.827, 7.898, 12.412], [2.212, 8.772, 11.75], [7.965, 6.128, 15.312], [2.869, 3.671, 15.15], [9.736, 0.585, 13.283], [2.589, 9.614, 13.838], [10.49, 9.599, 12.149], [7.246, 9.415, 16.691], [7.697, 2.832, 13.894], [6.96, 10.461, 15.236], [0.762, 6.387, 14.192], [0.221, 1.142, 16.804], [3.936, 3.206, 16.936], [1.229, 4.572, 15.323], [2.912, 1.964, 14.6], [0.444, 0.402, 14.852]]}, "structure_after_r2SCAN": {"cell_angstrom": [10.5, 10.5, 28.0], "elements": "O O O Si O O Si Si O O O O O O Si O O Si Si O O O Si O O Si Si Si Si O O O Si Si O O O O O O O O O Si O Si O O O O O O Si Si Si O Si O Si O Si O O Si O Si Si O O O O O O O Hf O O O Hf O O O Hf O O O O Hf Hf Hf O Hf Hf Hf O Hf Hf O Hf O Hf Hf O O O Hf Hf O O O O O Hf O O O Hf O O O Hf Hf O Hf O Hf Hf O O O O O O O O O Hf O O O O O O O O O Mg Mg Ga Mg O O O Mg Ga Mg Mg O O O O", "tags": "00101011101100111000011000001111010101111000110011001100011111110000110021212221121112122211212111211121221221111212221222212111111222112222121211111111111111111", "positions_angstrom": [[1.993, 1.491, 8.867], [4.124, 2.274, 7.47], [6.939, 0.898, 17.979], [9.264, 4.665, 5.946], [8.772, 8.963, 9.994], [5.684, 2.677, 5.439], [4.543, 10.097, 9.534], [3.792, 4.003, 11.138], [8.127, 0.842, 10.28], [8.797, 4.752, 7.501], [6.507, 6.942, 10.345], [10.358, 4.785, 11.771], [2.145, 7.383, 7.93], [10.11, 0.345, 8.623], [6.477, 5.372, 10.624], [0.74, 8.261, 10.095], [3.549, 3.641, 9.601], [0.971, 0.713, 7.86], [4.201, 2.12, 5.864], [4.209, 0.537, 5.502], [8.827, 8.846, 5.956], [4.153, 2.675, 11.962], [8.686, 10.331, 9.179], [0.707, 1.694, 6.577], [6.186, 9.282, 5.935], [2.077, 8.446, 6.698], [9.853, 7.606, 6.265], [4.667, 9.713, 6.323], [5.258, 1.624, 11.43], [6.961, 8.401, 12.579], [9.232, 5.827, 13.803], [6.678, 4.672, 9.177], [0.854, 7.152, 8.895], [8.245, 2.271, 10.984], [7.365, 2.613, 7.57], [5.037, 5.011, 11.234], [4.688, 10.034, 7.912], [3.266, 9.523, 10.264], [1.485, 6.82, 12.288], [1.109, 5.789, 9.726], [5.114, 0.421, 12.49], [10.065, 7.369, 7.892], [2.804, 2.816, 5.291], [7.881, 3.848, 8.487], [4.908, 1.164, 9.936], [1.239, 9.454, 14.75], [1.689, 9.894, 7.302], [1.978, 3.761, 7.568], [9.096, 2.306, 12.33], [7.654, 5.036, 11.725], [3.549, 8.567, 6.022], [7.71, 10.076, 7.959], [5.704, 7.867, 13.548], [9.073, 5.677, 12.212], [2.926, 2.761, 8.437], [8.186, 3.61, 5.273], [1.425, 3.113, 6.183], [5.872, 9.364, 10.168], [9.89, 8.506, 11.044], [9.277, 7.094, 11.497], [6.03, 8.196, 11.214], [0.435, 8.03, 14.866], [6.683, 2.439, 11.593], [1.23, 5.533, 11.334], [9.304, 6.249, 5.529], [7.235, 2.443, 5.947], [7.643, 9.903, 6.348], [7.726, 0.898, 5.657], [8.689, 3.274, 9.78], [2.413, 4.52, 11.738], [0.268, 4.088, 5.612], [0.856, 7.983, 5.714], [8.132, 4.583, 22.368], [9.374, 7.953, 18.711], [1.588, 2.83, 21.992], [1.121, 3.994, 18.206], [8.13, 1.084, 22.363], [0.116, 9.831, 20.606], [9.503, 8.08, 20.893], [4.038, 1.193, 18.785], [6.07, 6.667, 14.502], [0.114, 2.832, 20.604], [5.46, 8.061, 17.077], [4.441, 9.944, 16.967], [8.944, 4.586, 18.642], [2.839, 9.838, 20.408], [4.121, 8.068, 18.717], [1.588, 9.831, 21.994], [1.589, 6.33, 21.987], [6.839, 6.33, 21.995], [6.658, 6.133, 16.923], [2.663, 2.855, 18.364], [4.254, 8.083, 20.89], [2.763, 9.908, 18.143], [2.883, 8.083, 22.36], [8.161, 9.772, 18.208], [8.037, 6.442, 18.308], [6.811, 8.121, 18.588], [6.835, 2.83, 21.992], [1.877, 9.377, 16.286], [8.136, 2.67, 18.215], [-0.011, 4.587, 16.761], [0.44, 1.082, 22.42], [9.285, 6.324, 16.599], [2.883, 4.58, 22.358], [9.502, 1.081, 20.892], [3.973, 0.29, 14.059], [5.691, 8.085, 22.42], [5.364, 2.83, 20.602], [5.29, 9.104, 14.542], [9.273, 1.064, 18.802], [4.053, 4.587, 14.5], [5.243, 1.509, 17.152], [2.841, 6.332, 20.404], [4.173, 6.484, 16.697], [5.367, 6.333, 20.606], [4.25, 1.08, 20.892], [0.442, 4.584, 22.418], [9.698, 9.751, 16.956], [8.09, 9.831, 20.409], [6.838, 9.831, 21.992], [9.5, 4.581, 20.893], [8.133, 8.081, 22.366], [5.362, 4.696, 15.952], [0.442, 8.078, 22.418], [2.884, 6.412, 18.244], [0.259, 8.009, 17.029], [6.317, 3.269, 17.402], [1.67, 1.122, 17.797], [1.615, 8.235, 18.51], [6.958, 4.129, 14.899], [8.089, 6.331, 20.41], [0.117, 6.33, 20.598], [5.69, 4.581, 22.417], [9.462, 2.78, 16.676], [5.512, 1.138, 15.203], [4.254, 4.581, 20.888], [5.688, 1.08, 22.418], [2.836, 2.827, 20.405], [2.881, 1.083, 22.368], [3.802, 4.632, 18.794], [8.086, 2.835, 20.408], [1.33, 6.229, 16.976], [5.369, 9.832, 20.599], [7.996, 0.773, 14.13], [4.71, 7.797, 12.212], [2.232, 8.659, 11.668], [7.812, 5.944, 15.09], [2.721, 3.47, 14.851], [9.685, 0.554, 13.166], [2.458, 9.436, 13.64], [10.402, 9.542, 12.132], [7.141, 9.188, 16.397], [7.558, 2.67, 13.726], [6.846, 10.267, 14.97], [0.714, 6.248, 14.074], [0.031, 0.997, 16.614], [3.787, 3.027, 16.641], [1.086, 4.349, 15.068], [2.784, 1.746, 14.377], [0.364, 0.3, 14.707]]}, "run_times": ["melt and quench of 2 cells with the learned potential PET-MAD, 64 runs (161 atoms): 2,047 to 5,762 s each on 4 vCPUs (AMD EPYC, Intel Xeon).", "r²SCAN relaxation, 128 runs (161 atoms): 95 to 1,109 s each on 16 vCPUs (AMD EPYC, Intel Xeon).", "HSE06 single point, 4 runs (161 atoms): 437 to 727 s each on 16 vCPUs (AMD EPYC, Intel Xeon)."]}